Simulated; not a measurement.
{"formula": "Ba5Sn2P6", "space_group": "Pbam", "property": "electric field gradients and quadrupole couplings", "method": {"name": "r²SCAN+rVV10", "program": "dft", "known_error": "In our tests on 74 crystals, 83 quadrupole couplings of various elements lay typically 10% from the measured ones, and within 25% four times in five, though small ones can be far off."}, "notes": ["The gradients are for atoms at rest. Vzz is the tensor's principal value of largest size. A coupling is the size of eQVzz/h, for the isotope's tabulated quadrupole moment Q (Stone, IAEA, INDC(NDS)-0833, 2021). A site's number counts its element's sites in the structure's order.", "Spin–orbit coupling is left out, which can move the gradients at and beside Sn. In our tests it moved some heavy elements' by next to nothing, and Bi's in Bi₂Se₃ by over half."], "caution": "Some of these results are doubtful; see the notes after them.", "structure": {"cell": {"a": 12.812, "b": 14.532, "c": 4.243}, "sites": [["Ba", "2a", 0, 0, 0], ["Ba", "4g", 0.1182, 0.2385, 0], ["Ba", "4g", 0.1241, 0.5707, 0], ["Sn", "4h", 0.2188, 0.8991, 0.5], ["P", "4g", 0.1426, 0.8128, 0], ["P", "4h", 0.085, 0.3971, 0.5], ["P", "4h", 0.1753, 0.0695, 0.5]], "relaxed_in": "r²SCAN+rVV10", "starting_structure": "a guess, made by putting other elements into another crystal's structure, and relaxing or resizing it with learned potentials"}, "values": {"sites": {"Ba1": {"Vzz_1e21_V_per_m2": -6.91, "asymmetry": 0.97, "isotope": "137Ba", "quadrupole_coupling_size_MHz": 39.4, "highest_NQR_line_MHz": 22.6}, "Ba2": {"Vzz_1e21_V_per_m2": -4.48, "asymmetry": 0.18, "Vzz_axis": "at 43° to its shortest bond (to P)", "isotope": "137Ba", "quadrupole_coupling_size_MHz": 25.6, "highest_NQR_line_MHz": 12.9}, "Ba3": {"Vzz_1e21_V_per_m2": 1.91, "asymmetry": 0.39, "Vzz_axis": "at 48° to its shortest bond (to P)", "isotope": "137Ba", "quadrupole_coupling_size_MHz": 10.9, "highest_NQR_line_MHz": 5.58}, "Sn": {"Vzz_1e21_V_per_m2": -7.26, "asymmetry": 0.58}, "P1": {"Vzz_1e21_V_per_m2": -10.6, "asymmetry": 0.69}, "P2": {"Vzz_1e21_V_per_m2": 9.98, "asymmetry": 0.09}, "P3": {"Vzz_1e21_V_per_m2": 9.95, "asymmetry": 0.16}}}, "ground_state": {"method": "r²SCAN+rVV10", "program": "dft", "energy_above_hull_meV_per_atom": 8, "magnetic_order": "none"}, "notes_on_the_results": {"notes": ["Where the asymmetry is near 1, Vzz's sign and axis say little.", "The remaining notes are on the crystal's structure and ground state.", "In r²SCAN+rVV10, a gap as narrow as this crystal's is often half the real one, or less."]}, "run_times": {"this_property": ["r²SCAN+rVV10 single point with electric field gradients (26 atoms, 48 k-points): 21 s on 16 vCPUs (AMD EPYC)."]}}